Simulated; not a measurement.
{"formula": "Na2CaUCl8", "space_group": "P2/m", "property": "electric field gradients and quadrupole couplings", "method": {"name": "r²SCAN+U (U = 1 eV on uranium)", "program": "dft", "known_error": "In our tests on 74 crystals, none a known magnet or with a U, 83 quadrupole couplings lay typically 10% from the measured ones, but small ones can be far off, and in four salts with nearly degenerate d orbitals Fe's Mössbauer splittings were mostly 1.6 to 3 times too large."}, "notes": ["The gradients are for atoms at rest. Vzz is the tensor's principal value of largest size. A coupling is the size of eQVzz/h, for the isotope's tabulated quadrupole moment Q (Stone, IAEA, INDC(NDS)-0833, 2021). A site's number counts its element's sites in the structure's order.", "Spin–orbit coupling is left out, which can move the gradients at and beside U. In our tests it moved some heavy elements' by next to nothing, and Bi's in Bi₂Se₃ by over half.", "The gradients are those of the magnetic state, whose order, uneven filling of the orbitals or slight distortion can give a site a gradient or an asymmetry that the structure's symmetry forbids. Where it makes a site's atoms differ, the largest is given. An NQR line leaves out the hyperfine field of that order, which would split it.", "The remaining notes are on the crystal's structure and ground state.", "The ground state's moments on uranium are the spins alone, without the orbital moments that spin–orbit coupling brings. The real moments on uranium, and their order, may be quite different, or they may vanish.", "In our tests on UO₂, CeO₂ and CeF₃, the gap in r²SCAN+U was about 1 to 3 eV too narrow (against the measured gaps in Chen and Kaltsoyannis, J. Phys. Chem. C 126, 11426, 2022; Lukens et al., Chemical Science, 2023; and Itoh et al., Journal of Luminescence, 2009).", "With spin–orbit coupling a gap in r²SCAN+U is usually too narrow, so it needn't be nearer the real one than the gap without.", "r²SCAN+U can choose the wrong magnetic order, or give one to a crystal that really has none."], "caution": "Some of these results are doubtful; see the notes after them.", "structure": {"cell": {"a": 6.322, "b": 8.321, "c": 6.528, "beta": 92.77}, "sites": [["Na", "2i", 0, 0.2343, 0], ["Ca", "1g", 0.5, 0, 0.5], ["U", "1h", 0.5, 0.5, 0.5], ["Cl", "2m", 0.2336, 0, 0.1793], ["Cl", "2n", 0.2339, 0.5, 0.1799], ["Cl", "4o", 0.2777, 0.2649, 0.6608]], "relaxed_in": "r²SCAN+U (U = 1 eV on uranium)", "starting_structure": "a calculated one from the Alexandria database"}, "values": {"sites": {"Na": {"Vzz_1e21_V_per_m2": 0.71, "asymmetry": 0.01, "isotope": "23Na", "quadrupole_coupling_size_MHz": 1.78, "highest_NQR_line_MHz": 0.891}, "Ca": {"Vzz_1e21_V_per_m2": -4.68, "asymmetry": 0.34, "isotope": "43Ca", "quadrupole_coupling_size_MHz": 4.62, "highest_NQR_line_MHz": 0.978}, "U": {"Vzz_1e21_V_per_m2": null}, "Cl1": {"Vzz_1e21_V_per_m2": -2.78, "asymmetry": 0.89, "Vzz_axis": "at 87° to its shortest bond (to Ca)", "isotope": "35Cl", "quadrupole_coupling_size_MHz": 5.49, "highest_NQR_line_MHz": 3.09}, "Cl2": {"Vzz_1e21_V_per_m2": 4.97, "asymmetry": 0.33, "Vzz_axis": "towards a neighbouring U", "isotope": "35Cl", "quadrupole_coupling_size_MHz": 9.82, "highest_NQR_line_MHz": 5.0}, "Cl3": {"Vzz_1e21_V_per_m2": -5.01, "asymmetry": 0.6, "Vzz_axis": "at 87° to its shortest bond (to U)", "isotope": "35Cl", "quadrupole_coupling_size_MHz": 9.9, "highest_NQR_line_MHz": 5.24}}}, "ground_state": {"method": "r²SCAN+U", "program": "dft", "energy_above_hull_meV_per_atom": 32, "magnetic_order": "ferromagnetic", "kind_of_order_is_decided_in_this_method": false}, "notes_on_the_results": {"notes": ["In 10²¹ V/m², Vzz comes out as +15.2 (asymmetry 0.59) at U. That isn't given as a value, since the f shell may be partly filled, and this calculation can't be relied on for which of its orbitals are filled.", "By Löwdin's projections, Cl1's p orbital along the axis of Vzz holds 1.93 electrons, and the two across it 1.88 each on average; Cl2's p orbital along the axis of Vzz holds 1.74 electrons, and the two across it 1.86 each on average; Cl3's p orbital along the axis of Vzz holds 1.86 electrons, and the two across it 1.78 each on average. These counts move charge from anions to cations, so they compare only between sites with like neighbours, and to about 0.03 electron. In our tests an imbalance of under 0.2 electron followed the gradient poorly.", "Where the asymmetry is near 1, Vzz's sign and axis say little.", "The remaining notes are on the crystal's structure and ground state.", "The magnetic order is undecided, since the lowest states are too close to rank with confidence.", "The electrons with a U may settle in several states, and this is the lowest that a search found in this cell."]}, "run_times": {"this_property": ["r²SCAN+U single point with electric field gradients (12 atoms, 120 k-points, spin-polarised): 43 s on 16 vCPUs (Intel Xeon).", "r²SCAN+U single point (12 atoms, 120 k-points, spin-polarised): 41 s on 16 vCPUs (Intel Xeon).", "Together these used 22 vCPU-minutes."]}}